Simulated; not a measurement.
{"formula": "K4Nb6O17", "space_group": "Pnma", "property": "the electronic and static permittivities, Born charges and optical vibrations at Γ", "method": {"name": "the dielectric response, starting from the crystal as relaxed in PBEsol", "program": "our DFT code", "run_in": "PBEsol", "as_run": ["Our DFT code calculated the response to a field and the vibrations at Γ by perturbation theory in PBEsol, for the relaxed crystal."], "by_quantity": ["birefringence: PBEsol, of the electrons alone, at long wavelengths; in size", "refractive index: PBEsol, of the electrons alone, at long wavelengths"], "in_general": "Perturbation theory gives the electronic permittivity and, except in most magnets, the Born charges. Where it can't take the ground state's functional, another stands in. Harmonic vibrations give the ions' part. Against measurements, r²SCAN's electronic permittivity was typically 5% off (HSE06's 2%), at worst 31% high or 66% low, and the top frequency 3%. Across 120 crystals, r²SCAN's static permittivity was typically 4% off below 20, and 21% above. Our DFT code gives the electrons' response and force constants. A repeat uses VASP. Our own scripts take slopes where runs give only forces or Berry phases, impose symmetry and sum rules, find the modes, and apply Gonze and Lee's formulas."}, "notes": ["Our DFT code calculated the response to a field and the vibrations at Γ by perturbation theory in PBEsol, for the relaxed crystal."], "caution": "Some of these results are doubtful; see the notes after them.", "structure": {"cell": {"a": 33.014, "b": 7.824, "c": 6.464}, "sites": [["K", "4c", 0.0183, 0.25, 0.2285], ["K", "4c", 0.084, 0.25, 0.6641], ["K", "4c", 0.2173, 0.25, 0.3393], ["K", "4c", 0.2814, 0.25, 0.8417], ["Nb", "4c", 0.4047, 0.25, 0.353], ["Nb", "4c", 0.4513, 0.25, 0.8083], ["Nb", "8d", 0.1256, 0.0069, 0.2293], ["Nb", "8d", 0.1746, 0.0026, 0.7865], ["O", "4c", 0.0036, 0.25, 0.6327], ["O", "4c", 0.12, 0.25, 0.207], ["O", "4c", 0.1694, 0.25, 0.7691], ["O", "4c", 0.3423, 0.25, 0.2785], ["O", "4c", 0.3808, 0.25, 0.69], ["O", "4c", 0.429, 0.25, 0.0994], ["O", "4c", 0.4546, 0.25, 0.5043], ["O", "8d", 0.0676, 0.5112, 0.2997], ["O", "8d", 0.1087, 0.5119, 0.9053], ["O", "8d", 0.1483, 0.0029, 0.4916], ["O", "8d", 0.1792, 0.5024, 0.0861], ["O", "8d", 0.2255, 0.5249, 0.7021]], "relaxed_in": "PBEsol", "starting_structure": "a measured one from the Crystallography Open Database"}, "values": {"electronic_permittivity": 4.04, "static_permittivity": 23.2, "refractive_index": 2.011, "birefringence": 0.228, "lowest_optical_vibration_at_Γ_in_cm⁻¹": 18, "highest_vibration_at_Γ_without_the_longitudinal_shift_in_cm⁻¹": 902, "highest_vibration_at_Γ_with_the_longitudinal_shift_in_cm⁻¹": 922}, "notes_on_the_results": {"notes": ["Electronic permittivity ε∞, with the ions held: 3.45 along a, 4.35 along b and 4.33 along c, with a mean of 4.04. Well below the gap and above the vibrations, the mean gives a refractive index of 2.011, and the birefringence is 0.228.", "Born charges in e, as means over directions, with their range over an element's sites: K +1.31 to +1.32, Nb +4.90 to +6.44, O −3.18 to −1.82.", "Static permittivity, with the ions free and the cell held: 10.1 along a, 36.1 along b and 23.5 along c, with a mean of 23.2. Of the 19.2 that the ions add to the mean, 1.60 comes from the vibration at 67 cm⁻¹ (kinetic energy 45% Nb, 38% K and 17% O). The lowest vibration that adds 0.1 or more is at 65 cm⁻¹ (87% K), and adds 0.69. The polar vibrations' mean frequency, weighted by what each adds and taken over inverse squares, is 119 cm⁻¹.", "Optical vibrations at Γ, without the longitudinal shift, run from 18 to 902 cm⁻¹, and number 321. The lowest one's kinetic energy is 58% Nb, 30% O and 12% K, and the highest one's 85% O and 15% Nb. With the field that a long polar wave brings, the highest frequency in any direction is 922 cm⁻¹, and that vibration's kinetic energy is 92% O.", "The lowest frequency is too near zero to tell whether the crystal would distort, since for such a vibration a real one under 20 cm⁻¹ can't be told from an imaginary one."], "on_the_method": {"caveats": ["The lowest frequency is too near zero to tell whether the crystal would distort, since for such a vibration a real one under 20 cm⁻¹ can't be told from an imaginary one."]}}, "run_times": {"this_calculation": ["Our DFT code, PBEsol DFPT Γ-point phonons, permittivity and Born charges with their ground state (108 atoms, 18 k-points, further k-points of its own for the field's response): 1.9 h on 16 vCPUs (Intel Xeon)."]}}